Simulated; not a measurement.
{"formula": "Zr2TiNi4P4", "space_group": "Pm", "property": "relaxed structure and formation energy", "method": {"name": "r²SCAN", "program": "dft", "known_error": "On compounds other than oxides and halides in our tests, it missed measured formation enthalpies by 0.06 eV per atom and volumes by 1.6% on average. Its competing phases and elements may have used any of our builds. Put on one zero, their energies agreed within 0.13 meV per atom in nine of ten, but about one magnetic run in fifty ended in another state."}, "notes": ["A learned potential took the relaxation's first steps, and DFT finished it. No distortion of lower symmetry was looked for, except any that an order of spins or orbitals brings, so the crystal may be unstable against one.", "The hull is built from a list of measured and predicted phases of these elements, in the same method. Most of those were relaxed by a learned potential and then loosely by DFT, which in a few left the potential's cell as it was.", "In our tests the cohesive energies of 22 transition metals missed by 0.4 eV per atom on average, and a compound carries its elements' errors in proportion.", "The states at the Fermi level are averaged over about 0.1 eV.", "A label such as Zr1 counts that element's sites, in the structure's order.", "Our list of phases has no other structure of this formula, so none was compared."], "structure": {"cell": {"a": 6.128, "b": 3.651, "c": 6.962, "beta": 90.78}, "sites": [["Zr", "1a", 0, 0, 0], ["Zr", "1b", 0.0525, 0.5, 0.6259], ["Ti", "1a", 0.5048, 0, 0.1435], ["Ni", "1a", 0.3896, 0, 0.7521], ["Ni", "1a", 0.8874, 0, 0.3743], ["Ni", "1b", 0.1721, 0.5, 0.2559], ["Ni", "1b", 0.6668, 0.5, 0.8708], ["P", "1a", 0.2845, 0, 0.4303], ["P", "1a", 0.7476, 0, 0.6832], ["P", "1b", 0.3074, 0.5, 0.9431], ["P", "1b", 0.78, 0.5, 0.2051]], "relaxed_in": "r²SCAN", "before_relaxation": {"source": "a calculated one from the Open Quantum Materials Database", "space_group": "Pm", "cell": {"a": 6.134, "b": 3.651, "c": 7.034, "beta": 90.33}, "sites": [["Zr", "1a", 0, 0, 0], ["Zr", "1b", 0.0596, 0.5, 0.6268], ["Ti", "1a", 0.5058, 0, 0.1403], ["Ni", "1a", 0.3939, 0, 0.75], ["Ni", "1a", 0.89, 0, 0.3755], ["Ni", "1b", 0.1754, 0.5, 0.2555], ["Ni", "1b", 0.6687, 0.5, 0.8701], ["P", "1a", 0.2928, 0, 0.4303], ["P", "1a", 0.7535, 0, 0.6838], ["P", "1b", 0.3089, 0.5, 0.9434], ["P", "1b", 0.7793, 0.5, 0.2076]]}}, "values": {"formation_energy_eV_per_atom": -1.04, "energy_above_hull_meV_per_atom": 94, "cohesive_energy_eV_per_atom": 5.42, "band_gap_eV": 0.0, "states_at_fermi_level_per_eV_per_atom": 0.21, "unenhanced_sommerfeld_coefficient_mJ_per_K2_per_mol_of_atoms": 0.48, "density_g_per_cm3": 6.28, "volume_Å3_per_atom": 14.16, "magnetic_order": "none", "dimensions_of_bonding": 3, "is_polar": true, "nearest_neighbours_Å": {"Ni–P": 2.25, "Ti–P": 2.43, "Zr–P": 2.65}, "neighbours": {"Zr1": "5 P (2 at 2.66, 1 at 2.68 and 2 at 2.69 Å), 6 Ni at 2.70 to 2.97 Å, 2 Zr at 3.20 Å and 2 Ti at 3.21 and 3.24 Å [1 more P at 3.45 Å]", "Zr2": "5 P (2 at 2.65 and 3 at 2.69 Å), 6 Ni at 2.69 to 2.93 Å and 2 Zr at 3.20 Å [1 more P at 3.35 Å]", "Ti": "5 P (1 at 2.43, 2 at 2.52 and 2 at 2.59 Å), 6 Ni (1 at 2.81, 3 at 2.82 and 2 at 2.85 Å) and 2 Zr at 3.21 and 3.24 Å", "Ni1": "4 P (1 at 2.25 and 3 at 2.32 Å), 2 Ni at 2.62 Å, 1 Ti at 2.81 Å and 3 Zr (2 at 2.88 and 1 at 2.97 Å)", "Ni2": "4 P (2 at 2.27, 1 at 2.33 and 1 at 2.46 Å), 2 Ni at 2.66 Å, 3 Zr (1 at 2.70 and 2 at 2.72 Å) and 1 Ti at 2.82 Å [NiP₄ tetrahedron, angles 103 to 112°]", "Ni3 and Ni4": "4 P at 2.27 to 2.42 Å, 2 Ni at 2.62 to 2.66 Å, 3 Zr at 2.69 to 2.93 Å and 2 Ti at 2.82 to 2.85 Å", "P1": "4 Ni (2 at 2.29, 1 at 2.32 and 1 at 2.46 Å), 1 Ti at 2.43 Å and 2 Zr at 2.69 Å", "P2": "4 Ni (1 at 2.25, 2 at 2.30 and 1 at 2.33 Å) and 3 Zr (2 at 2.65 and 1 at 2.68 Å)", "P3": "4 Ni (1 at 2.27, 2 at 2.32 and 1 at 2.34 Å), 2 Ti at 2.59 Å and 3 Zr (2 at 2.66 and 1 at 2.69 Å)", "P4": "4 Ni (2 at 2.27 and 2 at 2.42 Å), 2 Ti at 2.52 Å and 2 Zr at 2.69 Å"}, "shortest_distances_of_other_pairs_Å": {"Ti–Ti": 3.65}, "lowest_mixture_of_other_formulas": [{"formula": "Zr2Ni3P3", "space_group": "Pnma", "share_of_atoms": 0.727, "formation_energy_eV_per_atom": -1.135, "structure_is_from": "the Materials Project"}, {"formula": "TiNiP", "space_group": "Pnma", "share_of_atoms": 0.273, "formation_energy_eV_per_atom": -1.131, "structure_is_from": "the Materials Project"}], "energy_above_that_mixture_meV_per_atom": 94}, "notes_on_the_results": {"notes": ["Through its 5 P, Zr1 shares edges with 4 Zr, 2 Ti and 6 Ni, and corners with 4 Ti and 8 Ni. Through its 5 P, Zr2 shares edges with 4 Zr and 6 Ni, and corners with 4 Ti and 8 Ni. Through its 5 P, Ti shares edges with 2 Zr, 2 Ti and 6 Ni, and corners with 8 Zr and 8 Ni. Through its 4 P, each Ni shares edges with 3 Zr, 1 to 2 Ti and 2 Ni, and corners with 3 to 5 Zr, 0 to 3 Ti and 8 Ni (Ni–P–Ni 104 to 128°).", "The formation energy is relative to ω-Zr (lower in r²SCAN than its usual form), ω-Ti (lower in r²SCAN than its usual form), ferromagnetic fcc Ni and black P (measured enthalpies usually start from red P or else from white P, which lies higher).", "No lower state came from starting with parallel or opposed spins.", "It has no gap, as the valence and conduction bands overlap, by at least 0.28 eV."]}, "run_times": {"relaxation_and_ground_state": ["The learned potential PET-OMat, first guess at the structure, which DFT may not use (11 atoms): 11 s on 4 vCPUs (Intel Xeon).", "r²SCAN single point, 4 runs (11 atoms): from 24 s (224 k-points, light settings) to 38 s (210 k-points, light settings) on 4 vCPUs (Intel Xeon), summing to 2.0 min.", "r²SCAN single point, 8 runs: from 9 s (11 atoms, 210 k-points, spin-polarised, light settings) to 39 s (22 atoms, 112 k-points, spin-polarised, light settings) on 16 vCPUs (Intel Xeon), summing to 3.4 min.", "r²SCAN relaxation (11 atoms, 240 k-points, 6 steps): 27 s on 16 vCPUs (Intel Xeon).", "r²SCAN single point with band energies, 2 runs (11 atoms, 288 k-points): 25 s (bands at 401 k-points) and 76 s (bands at 1,285 k-points) on 16 vCPUs (Intel Xeon).", "r²SCAN single point with band energies (11 atoms, 288 k-points, bands at 25 k-points): 39 s on 4 vCPUs (Intel Xeon).", "Together these used 1.7 vCPU-hours."]}}